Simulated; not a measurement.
{"formula": "GaNbO4", "space_group": "C2/m", "property": "vacancy", "of": {"defect": "O vacancy", "site": ["O", "4i", 0.1379, 0, 0.0162], "charge": 0}, "method": {"name": "r²SCAN supercell, relaxed in a fixed cell", "program": "dft", "known_error": "In 25 pure metals the vacancy's energy was 0.3 eV from the measured one on average and up to 1.1 eV off, and O's in twelve oxides 0.8 eV and up to 1.9; no alloy or metallic compound was checked, and of magnetic compounds only two oxides, whose O vacancies were 0.3 and 0.9 eV too high."}, "notes": ["It is in a supercell of 96 atoms that repeats every 10.1 Å.", "In the compound the chemical potential of O is at most its element's, and wherever it is lower, the vacancy costs less by as much.", "Only the neutral defect was calculated, though in a crystal with a gap a charged one may cost less.", "An element's sites are numbered in the order in which the structure lists them.", "The remaining notes are on the crystal's structure and ground state.", "In a wide-gap oxide of Ti, V, Nb, Ta, Mo or W, the gap in r²SCAN is typically 0 to 15% below the measured edge of absorption, by our tests."], "structure": {"cell": {"a": 12.491, "b": 3.795, "c": 6.622, "beta": 107.9}, "sites": [["Ga", "4i", 0.1976, 0, 0.316], ["Nb", "4i", 0.1035, 0, 0.7323], ["O", "4i", 0.0543, 0, 0.3649], ["O", "4i", 0.1379, 0, 0.0162], ["O", "4i", 0.259, 0, 0.6454], ["O", "4i", 0.3621, 0, 0.2979]], "relaxed_in": "r²SCAN", "starting_structure": "a measured one from the Crystallography Open Database"}, "values": {"formation_energy_with_its_atom_put_in_its_element_eV": 5.37, "the_same_with_no_atom_moved_eV": 6.58, "element_as": "O₂ molecules", "change_of_net_moment_muB": 0.0}, "ground_state": {"method": "r²SCAN", "program": "dft", "energy_above_hull_meV_per_atom": 0, "magnetic_order": "none"}, "notes_on_the_results": {"notes": ["Of the sites that DFT relaxed, the cheapest is O2.", "Relaxing moves the nearest atoms: 1 Nb by 0.02 Å outwards; 1 Ga by 0.74 Å inwards. The distances that shorten by 0.4 Å or more, to under 3.6 Å, are 1 Ga–Nb from 3.68 to 2.97 Å and 2 Ga–O from 4.34 to 3.58 Å.", "The crystal's gap in r²SCAN is 4.05 eV, and the vacancy leaves 2.0 electrons in it, about 1.2 eV above the valence band, and 2.0 empty states in it, about 3.6 eV above the valence band. Further empty levels lie down to about 0.2 eV under the conduction band, and further filled levels lie up to about 0.1 eV above the valence band.", "A learned potential (PET-OMat) gave DFT its first guesses. It also pushed the atoms around this vacancy to look for other minima, and the lowest that it reached in that way led DFT to the form that counts. Such a search can miss a still lower one. Also relaxed: O1, 0.09 eV higher (its largest move is Ga's 0.59 Å, its shortest new contact is Ga–Nb at 3.06 Å and its highest filled level lies about 1.3 eV above the valence band); O3, 0.35 eV higher (its largest move is Ga's 0.21 Å, its shortest new contact is Ga–Ga at 3.39 Å and its highest filled level lies about 2.1 eV above the valence band); O4, 0.40 eV higher (its largest move is O's 0.16 Å and its highest filled level lies about 2.4 eV above the valence band); O2 from its first guess, 0.96 eV higher.", "The remaining notes are on the crystal's structure and ground state.", "The crystal's relaxation began in space group C2 with 12 atoms in the primitive cell, and ended within 0.03 Å of the higher symmetry of space group C2/m."]}, "run_times": {"this_property": ["The learned potential PET-OMat, relaxations of a supercell with a vacancy (95 atoms, 4 defect positions): 2.8 min on 16 vCPUs (AMD EPYC).", "r²SCAN relaxation in a fixed cell, 9 runs (9 k-points): from 3.2 min (95 atoms, 6 steps) to 21 min (95 atoms, spin-polarised, 11 steps) on 16 vCPUs, summing to 94 min.", "r²SCAN single point, 20 runs (95 atoms): from 27 s (9 k-points) to 4.4 min (9 k-points, spin-polarised) on 16 vCPUs, summing to 40 min.", "r²SCAN single point, 2 runs (12 atoms): 7 s (144 k-points) and 10 s (72 k-points) on 4 vCPUs (AMD EPYC).", "Together these used 37 vCPU-hours.", "Its runs, timed or not, include those on the perfect crystal, but not any shared ones behind its element's energy."]}}